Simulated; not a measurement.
{"step": "CCHCHC* + O* → CCHCC* + OH*", "face": "Co(0001)", "about": "Part of a network of reactions for the thermal atomic layer deposition of Co on itself. The slab was cut from the crystal at rev-vdW-DF2's lattice (a = 2.478, c = 4.003 Å), and is 6.0 Å thick, with its lowest 50% of atoms held. It's a magnet in rev-vdW-DF2, with up to 1.7 μB on an atom, and the learned potentials that proposed its structures take no spin. In rev-vdW-DF2's tests of this slab with Cl, CO and an adatom, a finer k-mesh than the energies' moved an energy of adsorption by up to 0.02 eV (1.2%), a wider cell (where the site was the same) by 0.01 eV (0.7%), and more held layers by 0.02 eV (0.9%), where the percentages are of those energies' mean size. r²SCAN+rVV10 makes the clean slab a stronger magnet than rev-vdW-DF2 does (1.80 μB an atom against 1.67), and can stand apart on it: counted from CH₄ and H₂, it puts a C atom 0.67 eV higher, against at most 0.13 on the pure metals without spin.", "method": "Plane-wave PAW DFT in our DFT code. rev-vdW-DF2 made the structures and vibrations, from starts that learned potentials proposed, and r²SCAN+rVV10, optB88-vdW and RPBE are single points on those structures. optB88-vdW is close kin to rev-vdW-DF2, so their agreement shows little, and RPBE has no dispersion, so it binds large fragments too weakly. A star marks what is adsorbed. Each fragment is alone in its cell on a clean face, where a film that grows is crowded and rough. Energies are electronic, with no zero-point energy unless they say so. The slab is Co64, with its lowest 32 atoms held, in a cell of 0.85 nm² by 22.5 Å, with a dipole correction. Its k-mesh is 2×2 shifted for structures and 3×3 shifted for energies, which are extrapolated from a Gaussian smearing of 0.2 eV. Each energy had a search for lower electronic states. rev-vdW-DF2's also tested for a magnet, and the other methods have spin only where it found one. Wavenumbers are with the slab held still, so by the reduced mass the stretch of a bond to one of its atoms is too low, by up to about half where that atom is much the lighter. Reactants and products are each at their lowest found, and apart, from runs that aren't among those timed here. Atoms count as bonded within 1.22 times the sum of their covalent radii plus 0.1 Å, and hollows of different stacking aren't told apart.", "search": "The learned potential PET-MAD began 18 scans and 40 guesses with the bonds half made, and refined the lowest, which it also tried at 24 other places. Another learned potential climbed from 32 copies of the lowest tops. DFT tried 4 of the lowest paths, and a lower one may exist. Moves between sites and conformers are taken to be faster than the step. One calculator jumped between all these structures, which is the likely cause of any warning on its trajectory's energy.", "known_errors": ["Against 15 barriers of small molecules on Ru, Rh, Ir and NiAl, derived from measurements (three are those of functionals that match molecular beams, one of them RPBE), the mean absolute error was 0.41 eV (46% of the mean size) in rev-vdW-DF2, 0.50 (55%) in r²SCAN+rVV10, 0.35 (39%) in optB88-vdW and 0.16 (18%) in RPBE. On average rev-vdW-DF2 put the 7 from the gas 0.56 eV (77%) too low, the 5 splittings on the surface 0.29 eV (31%) too low and the 3 recombinations 0.28 eV (22%) too high. In rev-vdW-DF2, 29 differences between them of over 0.2 eV (0.87 on average) were 58% off, and 86% had the right sign. So rev-vdW-DF2 missed our pass mark (0.2 eV and 25%, with differences under 50% off and 85% right in sign). RPBE met it. Trends between faces are barely tested. No measured case had a halogen, a precursor or a large ligand, or was on Mo or a silicide.", "A random 162 steps were searched again on PET-MAD alone, about three times as hard and from another seed. In rev-vdW-DF2 its top was over 0.1 eV lower (about 14% of a typical barrier) in 24, and that much higher in 11. Only 10 of the lower ones were converged saddles that lead to the products, and those were at most 0.5 eV lower.", "As a test of the program alone, VASP made r²SCAN+rVV10 single points on the same structures for 1099 steps of smaller fragments without spin. Its barriers differed from our DFT code's by a mean 0.004 eV (0.6% of their mean size), and by at most 0.03."], "outcome": "The top is a saddle that was converged on DFT's forces, with a negative curvature along its mode. DFT relaxations from its two sides gave the structures before and after it. Those could stop at 0.05 eV/Å, so either may be a shelf and no true minimum.", "top_above_the_reactants_eV": {"rev-vdW-DF2": 1.83, "r²SCAN+rVV10": 1.61, "optB88-vdW": 1.88, "RPBE": 1.88, "range": "0.27 eV, 15% of their mean size (0.27 eV without RPBE)"}, "reaction_energy_eV": {"rev-vdW-DF2": 0.69, "r²SCAN+rVV10": 0.12, "optB88-vdW": 0.74, "RPBE": 0.68, "range": "0.62 eV, 111% of their mean size (0.62 eV without RPBE)", "signs": "agree"}, "rates": {"about": "By transition-state theory, at kT/h over the highest in free energy of the top and the two sides, with no tunnelling, diffusion or count of equivalent paths. Where two fragments meet, a constant is per site, and is to be multiplied by both coverages. The adsorbate's atoms vibrate harmonically on a rigid slab, with imaginary modes and those under 50 cm⁻¹ raised to that, which understates the entropy of what is loosely bound.", "°C": [200, 300, 400], "forward": {"rev-vdW-DF2_zero_point_change_to_the_top_eV": -0.16, "rev-vdW-DF2_prefactor_over_the_top_at_300_°C_per_s": "1.3e+13", "log10_rate_constant_per_s": {"rev-vdW-DF2": [-4.7, -1.6, 0.7], "r²SCAN+rVV10": [-2.3, 0.4, 2.4], "optB88-vdW": [-5.2, -2.0, 0.3], "RPBE": [-5.2, -1.9, 0.4], "range": [2.9, 2.4, 2.1], "range_without_RPBE": [2.9, 2.4, 2.1]}}, "backward": {"rev-vdW-DF2_zero_point_change_to_the_top_eV": -0.11, "rev-vdW-DF2_prefactor_over_the_top_at_300_°C_per_s": "4.5e+12", "log10_rate_constant_per_s": {"rev-vdW-DF2": [1.7, 3.6, 4.9], "r²SCAN+rVV10": [-2.0, 0.6, 2.4], "optB88-vdW": [1.7, 3.6, 4.9], "RPBE": [1.1, 3.1, 4.6], "range": [3.7, 3.0, 2.5], "range_without_RPBE": [3.7, 3.0, 2.5]}}}, "in_rev-vdW-DF2": {"apart": {"CCHCHC*": "C to 3 Co (×2); C to 1 Co (×2)", "O*": "O to 3 Co", "CCHCC*": "C to 3 Co (×3); C to 1 Co", "OH*": "O to 3 Co"}, "along_the_path": {"before": {"eV_against_the_top_on_the_structures_mesh": -1.55, "parting_C2–H3_Å": 1.09, "forming_H3–O7_Å": 2.51, "bonded": "C to 3 Co (×2); C to 1 Co (×2); O to 3 Co"}, "top": {"eV_against_the_top_on_the_structures_mesh": 0.0, "parting_C2–H3_Å": 1.54, "forming_H3–O7_Å": 1.13, "bonded": "C to 3 Co (×2); C to 1 Co (×2); O to 3 Co"}, "after": {"eV_against_the_top_on_the_structures_mesh": -0.61, "parting_C2–H3_Å": 3.92, "forming_H3–O7_Å": 0.97, "bonded": "C to 3 Co (×2); C to 2 Co; C to 1 Co; O to 3 Co"}}, "at_the_top": {"bonds_to_the_slab_Å": {"C1–Co(s)": [1.82, 1.9, 2.0], "C2–Co(s)": [2.15], "C4–Co(s)": [2.24], "C6–Co(s)": [1.82, 1.91, 1.95], "O7–Co(s)": [1.89, 1.93, 2.19]}, "own_bonds_Å": {"C1–C2": 1.38, "C2–C4": 1.46, "C4–H5": 1.09, "C4–C6": 1.41, "H3–O7": 1.13}, "bader_charge_e": -1.77, "bader_charges_e": {"C1": -0.51, "C2": -0.23, "H3": 0.49, "C4": -0.05, "H5": 0.08, "C6": -0.5, "O7": -1.04}, "work_function_eV": {"clean": 5.21, "with_it": 5.15}, "d_band_centre_of_the_bonded_atoms_when_clean_eV": -1.39, "moment_of_the_cell_μB": {"clean": 106.89, "with_it": 103.47}, "largest_move_of_a_slab_atom_Å": 0.11, "wavenumbers_cm-1": "1008i 181 228 273 329 338 365 410 467 476 508 535 695 769 1010 1094 1154 1241 1284 1400 3076", "structure_Å": "C1 0.00 0.00 1.23; C2 0.60 -0.94 2.05; H3 2.06 -0.43 2.05; C4 -0.09 -2.22 2.14; H5 0.16 -2.97 2.90; C6 -1.17 -2.30 1.24; O7 2.87 0.00 1.39; Co(s) -1.22 -0.79 0.01; Co(s) 1.37 -0.84 0.04; Co(s) 0.08 1.39 0.06; Co(s) 0.18 -2.96 0.05; Co(s) -2.40 -2.98 0.07; Co(s) 3.89 -0.86 0.07; Co(s) 2.61 1.40 0.09"}}, "doubts": ["Some of these results are doubtful; see the notes after them."], "notes_on_the_results": {"doubts": ["CCHCHC* changes the cell's moment by -4.0 μB in rev-vdW-DF2, but by -1.8 in r²SCAN+rVV10, so their magnetic states may differ.", "CCHCC* changes the cell's moment by -3.0 μB in rev-vdW-DF2, but by -1.0 in r²SCAN+rVV10, so their magnetic states may differ.", "The top changes the cell's moment by -3.4 μB in rev-vdW-DF2, but by -1.1 in r²SCAN+rVV10, so their magnetic states may differ."]}, "run_times": ["a search for a fragment's poses with the learned potential PET-MAD (70 atoms): 604 s on 16 vCPUs (Intel Xeon).", "a search for a step's saddles with the learned potential PET-MAD (71 atoms): 1,027 s on 16 vCPUs (AMD EPYC).", "rev-vdW-DF2 search for a saddle and its ends in our DFT code, with the learned potential PET-MAD choosing the steps, 2 runs (71 atoms): 1,629 to 3,966 s each on 16 vCPUs (AMD EPYC, Intel Xeon).", "rev-vdW-DF2 relaxation of a slab in our DFT code (64 atoms): 82 s on 16 vCPUs (Intel Xeon).", "rev-vdW-DF2 single point on a slab in our DFT code, with a search for lower electronic states, 3 runs (64 to 71 atoms): 138 to 294 s each on 16 vCPUs (AMD EPYC, Intel Xeon).", "r²SCAN+rVV10 single point on a slab in our DFT code, with a search for lower electronic states, 2 runs (64 to 71 atoms): 241 to 309 s each on 16 vCPUs (AMD EPYC).", "optB88-vdW single point on a slab in our DFT code, with a search for lower electronic states, 2 runs (64 to 71 atoms): 184 to 277 s each on 16 vCPUs (AMD EPYC, Intel Xeon).", "RPBE single point on a slab in our DFT code, with a search for lower electronic states, 2 runs (64 to 71 atoms): 124 to 143 s each on 16 vCPUs (AMD EPYC).", "searches for saddles and their ends with a learned potential, and not DFT (71 atoms): 17 s on one shared H100.", "rev-vdW-DF2 force constants of an adsorbate by finite differences in our DFT code, 2 runs (71 atoms): 487 to 669 s each on 16 vCPUs (AMD EPYC, Intel Xeon)."]}